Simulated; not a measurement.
{"film": "amorphous InGaZnO₄ (cooled at 3 K/ps)", "defect": "one added H", "method": "Plane-wave PAW DFT in VASP 6.6.1, with the potentials In_d, Ga_d_GW, Zn, O and H, at 450 eV, in a periodic amorphous cell of about 72 metal atoms, made self-consistent at the one k-point (¼, ¼, ¼). Each run begins with a rough one in PBEsol, which in a charged cell gives a BRMIX warning, as it starts from neutral atoms. Every run is a single point at a structure that r²SCAN relaxed in our DFT code, in a cell that a learned potential had quenched. A defect's structure is a minimum from a search about one site. It needn't be the lowest there, nor its charge the stable one. The cell has one defect for about 100 O, and a uniform background cancels any charge. Its O are matched to the perfect film's by the least movement, which also names any vacant site, and a distance from the defect is from the nearest of that site and its H. r²SCAN and LAK are meta-GGAs, and HSE06 is a screened hybrid. A quadrupole coupling, as NMR sees it, is C_Q = eQV_zz/h, where V_zz is the largest principal value in size of the electric field gradient at the nucleus, with the atoms at rest and no spin. η is that tensor's asymmetry, from 0 to 1, and near 1 the sign of C_Q means little. Q is 2.85783 for ²H, −25.58 for ¹⁷O, 772 for ¹¹⁵In, 107 for ⁷¹Ga and 122 for ⁶⁷Zn, in mb (Pyykkö, Mol. Phys. 116, 1328, 2018), the last good to 8%. The cores are frozen, so their polarisation is left out. The atoms described are any H, any hydroxyl's O, the nearest metal to any H on metal and, where electrons are trapped, the nearby metal or pair of metals whose spheres gain most s electrons in r²SCAN. Beside an H, those must also match the metals that hold the electrons in our DFT code. If that leaves no O or no metal, the most changed one is added, which is that within 4 Å whose 1s level the defect moves most, up or down. In, Ga and Zn count as bonded to O within 2.65, 2.35 and 2.5 Å, and to H within 2.45, 2.2 and 2.25, and H to O within 1.3.", "film's_making": "The film is modelled by 8 cubic, periodic and stoichiometric cells of 168 atoms, with no surface and no hydrogen of their own. A learned potential cooled each from a melt, at 3 K/ps from 1,900 to 700 K, at no pressure. r²SCAN relaxed the cells to zero pressure, though a cube keeps a shear stress of about 1 GPa, and aged them: it put a vacancy (neutral, and +2) or a proton at each O, or a hydride beside each metal atom, relaxed, undid that and relaxed again, and kept any form that was over 0.04 eV lower with no O–O or metal–metal bond. A wider search can still find lower ones. A sputtered or ALD film isn't made so, and its structure may differ.", "known_errors": "Against PySCF's r²SCAN with all electrons in 11 small molecules, the gradients at In, Ga and Zn were on average 10 to 12% too small with the usual potentials, and 2 to 4% with semicore ones, which free the next s and p shells. With either they were about 4% too small at O, and 3% too large at H. In four cells of amorphous InGaZnO₄, semicore potentials raised In's by 10%, Ga's by 9% and Zn's by 4%. No value here is corrected for that. In five defects' cells with the usual potentials, a cutoff of 600 eV or four k-points moved an element's in r²SCAN by under 1% on average. No larger cell was tried, and no second code has repeated a film.", "lab_check": "Against seven measured couplings of Zn, Ga and O in crystalline oxides and hydroxides, r²SCAN's median miss was 20%, which misses our bar of 15%, LAK's 20% and HSE06's 18%. r²SCAN's were 20 to 26% too small at three Ga, 43% at the one Zn, and up to 17% too large at three O. With semicore potentials, which we tried afterwards, its median miss was 18%. We found none at In or H, or in a film.", "series": "Quadrupole couplings: added H atoms in amorphous InGaZnO₄ (cooled at 3 K/ps)", "cell": {"name": "cell 8, site 156", "atoms_with_no_defect": "In24 Ga24 Zn24 O96", "side_Å": 12.8, "film's_density_g/cm³": 5.88}, "charge": "−1", "hydrogen_is": "H on metal", "atoms_within_4_Å_of_the_defect_or_described_below,_by_their_numbers_in_this_cell,_xyz_in_Å": "H 168: 0.00 0.00 0.00; Ga 36: 0.83 -0.91 -1.21; Zn 69: -1.20 0.69 1.11; O 84: 0.15 0.70 -2.29; Ga 43: 0.02 2.20 -1.16; O 156: -2.22 -0.94 0.77; O 100: 2.48 -0.15 -0.60; O 126: 0.13 -0.02 2.59; O 134: 1.13 -2.45 -0.02; O 103: -0.64 2.61 0.51; O 101: -0.80 -1.88 -1.84; In 18: -1.18 -2.64 0.32; In 2: -1.83 -0.11 -2.67; In 3: 2.80 -1.54 0.97; O 118: -2.71 1.41 -1.42; O 147: 1.79 2.82 -0.84; In 14: 3.16 1.69 0.51; O 150: 1.89 2.31 2.07; O 95: 1.64 -1.47 -2.97; Ga 47: 0.66 1.60 3.28; O 131: -2.89 1.69 1.62; O 114: -0.66 -2.77 2.48; Ga 35: -0.92 -1.23 3.51", "about_this_form": ["This form came from a search for H on metal, which usually isn't the lowest at this charge: in r²SCAN a hydroxyl beside a metal–metal bond is often lower."], "nuclei": [{"nucleus": "²H of atom 168", "is": "an H on metal", "neighbours_(and_how_many_O_each_metal_has)": "Ga at 1.72 Å (5 O), Zn at 1.78 Å (4 O); nearest O at 2.40 and 2.54 Å", "C_Q_MHz": {"r²SCAN": 0.07, "LAK": 0.072, "HSE06": 0.074}, "η": {"r²SCAN": 0.1, "LAK": 0.11, "HSE06": 0.1}}, {"nucleus": "¹⁷O of atom 156", "is": "the most changed O within 4 Å", "neighbours_(and_how_many_O_each_metal_has)": "Zn at 1.96 Å (4 O), In at 2.04 Å (6 O), In at 2.09 Å (6 O)", "from_the_defect_Å": 2.54, "in_the_perfect_film": "Zn at 1.97 Å (4 O), In at 2.10 Å (6 O), In at 2.27 Å (5 O), In at 2.45 Å (6 O)", "moved_from_there_Å": 0.49, "in_the_perfect_film_in_r²SCAN": {"C_Q_MHz": 1.81, "η": 0.92}, "C_Q_MHz": {"r²SCAN": 4.41, "LAK": 4.02, "HSE06": 4.65}, "η": {"r²SCAN": 0.31, "LAK": 0.33, "HSE06": 0.34}}, {"nucleus": "⁷¹Ga of atom 36", "is": "the nearest metal to an H on metal", "neighbours": "O at 1.92, 1.97, 2.00, 2.02 and 2.06 Å; H at 1.72 Å; nearest metal Ga at 2.96 Å", "from_the_defect_Å": 1.72, "in_the_perfect_film": "O at 1.89, 1.90, 1.92, 1.92 and 2.02 Å; nearest metal Ga at 3.00 Å", "moved_from_there_Å": 0.27, "in_the_perfect_film_in_r²SCAN": {"C_Q_MHz": 12.0, "η": 0.34}, "C_Q_MHz": {"r²SCAN": -7.1, "LAK": -7.0, "HSE06": -7.2}, "η": {"r²SCAN": 0.46, "LAK": 0.52, "HSE06": 0.47}}], "other_atoms_within_4_Å": {"columns": "the atom (and its neighbours), its distance from the defect in Å, C_Q in MHz in the perfect film in r²SCAN, the same here in r²SCAN, LAK and HSE06, and η here in r²SCAN", "rows": ["Zn 69 (4 O and 1 H, was 4 O) 1.78 24.8 22.8 23.5 23.2 0.29", "O 84 (InGa3, was InGa2) 2.40 -3.97 -3.68 -3.58 -3.77 0.55", "Ga 43 (4 O) 2.49 11.9 -19.2 -19.5 -20.0 0.34", "O 100 (In2GaZn) 2.56 -1.41 -1.04 -0.96 -1.15 0.44", "O 126 (Ga2Zn) 2.60 2.55 -3.16 -2.94 -3.35 0.74", "O 134 (In2GaZn) 2.70 1.41 1.85 1.68 1.99 0.64", "O 103 (GaZn3) 2.73 3.05 -3.25 -3.15 -3.38 0.85", "O 101 (In2Ga2) 2.75 -1.77 -1.02 -0.98 -1.05 0.49", "In 18 (6 O) 2.90 -225 -313 -312 -332 0.19", "In 2 (6 O, was 5 O) 3.24 384 249 246 260 0.66", "In 3 (5 O) 3.34 352 338 333 357 0.58", "O 118 (In3) 3.36 2.96 3.59 3.35 3.79 0.56", "O 147 (InGa2, was InGa2Zn) 3.44 4.17 4.50 4.24 4.65 0.23", "In 14 (6 O) 3.62 -261 -230 -228 -244 0.32", "O 150 (InGaZn) 3.63 -4.64 -4.88 -4.62 -5.10 0.76", "O 95 (InGa3) 3.70 3.51 2.48 2.35 2.56 0.76", "Ga 47 (4 O) 3.71 -13.6 13.2 13.3 13.7 0.99", "O 131 (In2Zn2) 3.72 -2.55 -2.87 -2.70 -3.12 0.27", "O 114 (In2Ga) 3.78 5.45 5.36 4.99 5.60 0.18", "Ga 35 (4 O) 3.83 9.7 10.9 10.8 11.3 0.67"]}, "run_times": ["r²SCAN ground state, with core levels and field gradients, in VASP, 2 runs (168 to 169 atoms): 405 to 799 s each on 16 vCPUs (AMD EPYC).", "LAK ground state, with core levels and field gradients, in VASP (169 atoms): 1,130 s on 16 vCPUs (AMD EPYC).", "HSE06 ground state, with core levels and field gradients, in VASP (169 atoms): 3,290 s on 16 vCPUs (Intel Xeon)."]}